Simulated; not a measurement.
{"formula": "Ce2O2S", "space_group": "P-3m1", "property": "a calculation that gave no result", "of": {"calculation": "the dielectric response"}, "method": {"name": "the dielectric response, for the crystal as relaxed in r²SCAN", "program": "dft"}, "notes": ["Perturbation theory here doesn't take r²SCAN with spin. So this calculation moves atoms for the vibrations and the Born charges, and takes the electronic permittivity from HSE06, or failing that from PBEsol. It also repeats the whole in PBEsol, for comparison. But where the gap on the k-mesh is under 0.3 eV, it first relaxes the crystal again, with a U or in PBEsol, and in PBEsol perturbation theory gives everything.", "The remaining notes are on the crystal's structure and ground state.", "r²SCAN leaves the 4f electron of trivalent Ce at the Fermi level, which can make an insulator a metal. A partly filled 4f shell has several states in r²SCAN, and a calculation can end in one that is up to 0.1 eV per atom above the lowest.", "Beside the open 4f shell of trivalent Ce, Eu or Yb, the gap in r²SCAN usually opens at the 4f levels, and was 4 to 8 times too narrow in our tests on five oxides.", "r²SCAN can choose the wrong magnetic order, or give one to a crystal that really has none."], "caution": "The crystal's structure or ground state is in some doubt; see the notes after the results.", "structure": {"cell": {"a": 3.989, "c": 6.896}, "sites": [["Ce", "2d", "1/3", "2/3", 0.2811], ["O", "2d", "1/3", "2/3", 0.6284], ["S", "1a", 0, 0, 0]], "relaxed_in": "r²SCAN", "starting_structure": "a calculated one from the Materials Project"}, "ground_state": {"method": "r²SCAN", "program": "dft", "energy_above_hull_meV_per_atom": 0, "magnetic_order": "ferromagnetic", "kind_of_order_is_decided_in_this_method": false}, "notes_on_the_results": {"notes": ["The electrons, or their response, did not reach self-consistency.", "The remaining notes are on the crystal's structure and ground state.", "The magnetic order is undecided, since no other order was obtained on this structure.", "The gap depends on the order: in r²SCAN and on the same k-points, another state, with opposed spins and no net moment, has a gap that is 0.20 eV wider.", "A distortion to a lower symmetry shifts atoms by up to 0.01 Å, which is averaged out in the structure that is given."]}, "run_times": {"this_calculation": ["r²SCAN+U single point, with its SCF unconverged (10 atoms, 48 k-points, spin-polarised): 11 min on 4 vCPUs (Intel Xeon).", "r²SCAN+U single point, 2 runs (10 atoms, spin-polarised): 31 s (192 k-points) and 2.4 min (48 k-points) on 16 vCPUs (Intel Xeon).", "r²SCAN+U single point, 4 runs (spin-polarised): from 10 s (10 atoms, 24 k-points, light settings) to 67 s (5 atoms, 384 k-points) on 4 vCPUs, summing to 2.2 min.", "r²SCAN+U search for the lowest filling of the orbitals, 2 runs (10 atoms, 18 k-points, spin-polarised, light settings): 24 to 73 s each on 4 vCPUs.", "r²SCAN+U relaxation (10 atoms, 90 k-points, spin-polarised, 8 steps): 2.7 min on 16 vCPUs (Intel Xeon).", "r²SCAN+U single point with band energies (5 atoms, 384 k-points, bands at 342 k-points, spin-polarised): 24 s on 16 vCPUs (Intel Xeon).", "r²SCAN+U single point with band energies, 2 runs (5 atoms, 384 k-points, spin-polarised): 24 s (bands at 19 k-points) and 28 s (bands at 15 k-points) on 4 vCPUs.", "r²SCAN+U finite-difference Γ-point phonons with their ground state, with its SCF unconverged, 2 runs (5 atoms, 256 k-points, spin-polarised): 1.8 to 3.4 min each on 16 vCPUs (Intel Xeon).", "Together these used 4.0 vCPU-hours."]}}